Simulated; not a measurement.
{"formula": "Ti3TaN4", "space_group": "Pm-3m", "property": "surface energy and work function", "of": {"face": "(1 0 0)", "terminations": ["Ti2N2, with TiTaN2 at 2.14 Å beneath it as cut", "TiTaN2, with Ti2N2 at 2.14 Å beneath it as cut"]}, "method": {"name": "r²SCAN on a slab", "program": "dft", "known_error": "In our r²SCAN tests, work functions were 0.2 eV too low on average and up to 0.7 (37 faces of 16 crystals), and five elements' mean surface energies within 21% of measurement; compounds' are untested."}, "notes": ["The surface stress is rough: in our test on one face of a metal, it went from 0.8 to 1.9 N/m with the mesh and the thickness.", "The cut breaks 21.8 Ti–Ta (3.03 Å), 21.8 Ti–Ti (3.03 Å), 16.4 Ti–N (2.14 Å) and 5.5 Ta–N (2.14 Å) bonds per nm², for the two new faces together.", "The slab's two sides differ, so its energy and stress are their means, and any pair of numbers is in the order of the terminations.", "The slab is bare and stoichiometric. A learned potential (PET-OMat) chose its cut and starting positions, from which r²SCAN relaxed it, with its middle held. A reconstruction may have been missed, and no other thickness was tried.", "The values leave out spin–orbit coupling."], "caution": "Some of these results are doubtful; see the notes after them.", "structure": {"cell": {"a": 4.28}, "sites": [["Ti", "3c", 0, 0.5, 0.5], ["Ta", "1a", 0, 0, 0], ["N", "1b", 0.5, 0.5, 0.5], ["N", "3d", 0.5, 0, 0]], "relaxed_in": "r²SCAN", "starting_structure": "an ordered model of a disordered alloy, made by putting other elements into a structure from the Materials Project or the Crystallography Open Database and relaxing it with the learned potential PET-OMat", "slab": {"atoms": 24, "thickness_A": 12.8, "surface_cell": {"a": 4.28, "b": 4.28, "gamma": 90.0}}}, "values": {"mean_surface_energy_J_per_m2": 1.52, "work_function_eV": [2.78, 2.75], "mean_tensile_surface_stress_averaged_over_directions_N_per_m": 4.8, "outer_atoms_move_out_from_slab_middle_A": [{"Ti": -0.12, "N": 0.05}, {"Ti": -0.15, "Ta": -0.13, "N": 0.1}]}, "ground_state": {"method": "r²SCAN", "program": "dft", "energy_above_hull_meV_per_atom": 64, "magnetic_order": "none"}, "notes_on_the_results": {"notes": ["The final run, on a finer mesh than the relaxation's, leaves forces of up to 0.11 eV/Å, so the moves are rough."]}, "run_times": {"this_property": ["The learned potential PET-OMat, first guess at the structure, which DFT may not use (8 atoms): 7 s on 4 vCPUs (Intel Xeon).", "The learned potential PET-OMat, screening and relaxations of candidate slabs, 3 runs (at most 112 atoms): from 30 s (1 face) to 56 s (7 faces) on 16 vCPUs, summing to 2.1 min.", "r²SCAN relaxation in a fixed cell, 4 runs (cell with vacuum): from 10 s (24 atoms, 81 k-points, 5 steps) to 88 s (48 atoms, 36 k-points, 6 steps) on 16 vCPUs (AMD EPYC), summing to 3.4 min.", "r²SCAN single point, 4 runs (cell with vacuum): from 11 s (24 atoms, 169 k-points) to 69 s (48 atoms, 78 k-points) on 16 vCPUs (AMD EPYC), summing to 3.1 min.", "r²SCAN single point, 3 runs (8 atoms): from 13 s (2,704 k-points) to 32 s (2,574 k-points) on 4 vCPUs (AMD EPYC), summing to 67 s.", "Together these used 2.4 vCPU-hours.", "These runs were for 4 cuts of its faces together."]}}